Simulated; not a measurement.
{"formula": "K2YbMoO4(PO4)", "space_group": "Ibca", "property": "refractive index and optical absorption", "method": {"name": "r²SCAN by independent particles, moved to HSE06's gap, without excitons, local fields, phonons or spin–orbit coupling", "program": "dft", "known_error": "We have no test on compounds of ytterbium, and in our tests on 54 other crystals with direct gaps over 1.2 eV, it missed the refractive index measured below the gap by 3% on average."}, "notes": ["Spin–orbit coupling, which is left out, splits a partly filled f shell, and may change the gap and this spectrum markedly.", "The onsets share the error of HSE06's gap. We have no test on such magnets, and in our tests on 44 magnetic insulators of 3d metals HSE06 missed the measured gap by 0.7 eV on average.", "Coordinates of k are in the reciprocal axes of the conventional cell.", "The remaining notes are on the crystal's structure and ground state.", "r²SCAN binds trivalent Yb too weakly, by about 0.6 eV for each Yb atom beyond its usual error, and divalent YbCl₂ by 0.4, in our tests against measurement. It also puts Yb's filled 4f levels too high, which narrows the gap of a compound of divalent Yb or closes it.", "Beside the open 4f shell of trivalent Ce, Eu or Yb, the gap in r²SCAN usually opens at the 4f levels, and was 4 to 8 times too narrow in our tests on five oxides.", "With spin–orbit coupling a gap in r²SCAN is usually too narrow, so it needn't be nearer the real one than the gap without.", "r²SCAN can choose the wrong magnetic order, or give one to a crystal that really has none."], "caution": "Some of these results are doubtful; see the notes after them.", "values": {"refractive_index_at_long_wavelengths": 1.64, "electronic_permittivity": 2.69, "refractive_index_at_589_nm": 1.65, "refractive_index_at_589_nm_by_polarisation": {"along a": 1.64, "along b": 1.68, "along c": 1.65}, "birefringence_at_long_wavelengths": 0.034, "birefringence_at_589_nm": 0.036, "abbe_number": 67, "onset_of_direct_absorption_at_1_per_μm_eV": 4.8, "onset_above_band_gap_eV": 0.02, "onset_of_direct_absorption_at_10_per_μm_eV": 8.63, "direct_absorption_at_589_nm_per_μm": 0, "efficiency_of_an_ideal_solar_cell_0.5_μm_thick_by_direct_absorption_percent": 0.0}, "structure": {"cell": {"a": 6.822, "b": 12.049, "c": 19.653}, "sites": [["K", "16f", 0.032, 0.0816, 0.1562], ["Yb", "8d", 0.25, 0.3251, 0], ["Mo", "8e", 0, 0.25, 0.3364], ["P", "8d", 0.25, 0.0696, 0], ["O", "16f", 0.0565, 0.1345, 0.7858], ["O", "16f", 0.0756, 0.151, 0.0081], ["O", "16f", 0.211, 0.221, 0.3873], ["O", "16f", 0.2304, 0.007, 0.5617]], "relaxed_in": "r²SCAN", "starting_structure": "a calculated one from the Materials Project"}, "ground_state": {"method": "r²SCAN", "program": "dft", "energy_above_hull_meV_per_atom": 0, "magnetic_order": "ferromagnetic", "kind_of_order_is_decided_in_this_method": false}, "notes_on_the_results": {"notes": ["The shift to HSE06's gap, of 3.79 eV, is probably set by d or f levels. It would then be false for the other transitions, and this spectrum far from the real one.", "Every transition is moved up by 3.79 eV, which makes the least direct gap 4.78 eV, as in HSE06. That is also its band gap.", "The transition across r²SCAN's least direct gap, at a point near k = (0.26, 0, 0.11), is forbidden or nearly so: its Kane energy 2|p|²/m is under 0.01 eV. No transition at that point up to 3.0 eV higher has a mean Kane energy of 1 eV.", "Some polarisation reaches 1 per μm at 4.78 eV, and at 5.61 eV all of them do, a spread of 0.82 eV. By axis, it is first reached at 4.84 eV along a, 4.78 eV along b and 5.61 eV along c. In between, the strongest absorption falls back to 0.71 per μm, at 5.13 eV.", "Up to 12 eV, the mean ε₂, smoothed by 0.1 eV, has peaks of 0.26 at 5.5 eV, 4.2 at 9.2 eV and 2.5 at 11.1 eV.", "The shift exceeds the gap that it corrects, so the strength of the absorption near the edge is uncertain. Where that absorption is strong, the index is uncertain too, even at long wavelengths. In a magnet one shift for all transitions is crude, and those within an ion's own shell, which colour many such crystals, are missing. r²SCAN misplaces the f levels of Yb, so the transitions from or to them are unreliable.", "The remaining notes are on the crystal's structure and ground state.", "The magnetic order is undecided, since the lowest states are too close to rank with confidence.", "The gap depends on the order: in r²SCAN and on the same k-points, another state, with opposed spins and no net moment, has a gap that is 0.06 eV wider.", "The ground state's band edges weren't searched for again with spin–orbit coupling, so its gap with that may be too wide."]}, "run_times": {"this_property": ["HSE06 single point with band energies (52 atoms, 12 k-points, bands at 6 k-points, spin-polarised): 27 min on 32 vCPUs (AMD EPYC).", "r²SCAN single point with independent-particle optics, 2 runs (52 atoms, 48 k-points, spin-polarised): 4.3 min (1 k-point for the optics, 108 empty bands) and 50 min (206 empty bands, k·p interpolation between the k-points) on 16 vCPUs (AMD EPYC).", "Together these used 29 vCPU-hours."]}}